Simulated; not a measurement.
{"formula": "Ca2NpF8", "space_group": "I4/mmm", "property": "relaxed structure and formation energy", "method": {"name": "r²SCAN", "program": "dft", "known_error": "On compounds of Pa to Cm in our tests, with or without rVV10, it missed over 50 measured formation enthalpies by 0.07 to 0.08 eV per atom and 147 volumes by 2.2% on average."}, "notes": ["A learned potential took the relaxation's first steps, and DFT finished it. No distortion of lower symmetry was looked for, except any that an order of spins or orbitals brings, so the crystal may be unstable against one.", "The values with spin–orbit coupling rest on a further run, with no atom moved and the spins started along c. All the others leave it out. With Pa to Cm we haven't tested the coupling's effect on the formation energy against measurement, and it can differ much between functionals and between programs.", "The hull is built from a list of measured and predicted phases of these elements, in the same method. Most of those were relaxed by a learned potential and then loosely by DFT, which in a few left the potential's cell as it was.", "In our tests the cohesive energies of Th to Cm missed by up to 1 eV per atom.", "The formation energy is relative to fcc Ca, α-Np and F₂ molecules.", "Our list of phases has no other structure of this formula, so none was compared.", "A partly filled 5f shell has several states in r²SCAN, and a calculation can end in one that is up to 0.1 eV per atom above the lowest, with another gap and another ranking of the magnetic orders.", "The moments on neptunium are the spins alone, without the orbital moment, which opposes the spin and is usually as large or larger. The real moments on neptunium, and their order, may be quite different, or they may vanish.", "Neptunium has no stable isotope, so this crystal is radioactive.", "With spin–orbit coupling a gap in r²SCAN is usually too narrow, so it needn't be nearer the real one than the gap without.", "r²SCAN can choose the wrong magnetic order, or give one to a crystal that really has none."], "caution": "Some of these results are doubtful; see the notes after them.", "values": {"formation_energy_eV_per_atom": -4.105, "energy_above_hull_meV_per_atom": 50, "cohesive_energy_eV_per_atom": 5.52, "band_gap_eV": 1.71, "gap_is_direct": false, "least_direct_gap_eV": 1.75, "density_g_per_cm3": 4.74, "volume_Å3_per_atom": 14.93, "magnetic_order": "ferromagnetic", "kind_of_order_is_decided_in_this_method": false, "net_moment_μB_per_formula_unit": 3.0, "formation_energy_with_spin_orbit_eV_per_atom": -4.103, "band_gap_with_spin_orbit_eV": 1.55, "dimensions_of_bonding": 3, "is_polar": false, "nearest_neighbours_Å": {"Np–F": 2.27, "Ca–F": 2.36}, "neighbours": {"Ca": "8 F at 2.36 Å [CaF₈ cube]", "Np": "8 F at 2.27 Å [NpF₈ cube]", "F": "1 Np at 2.27 Å and 2 Ca at 2.36 Å"}, "shortest_distances_of_other_pairs_Å": {"Ca–Np": 3.86, "Ca–Ca": 3.9}, "lowest_mixture_of_other_formulas": [{"formula": "CaNpF6", "space_group": "Pmn2_1", "share_of_atoms": 0.727, "formation_energy_eV_per_atom": -4.121, "structure_is_from": "our own calculations"}, {"formula": "CaF2", "space_group": "Fm-3m", "share_of_atoms": 0.273, "formation_energy_eV_per_atom": -4.245, "structure_is_from": "the Materials Project"}], "energy_above_that_mixture_meV_per_atom": 50}, "structure": {"cell": {"a": 5.518, "c": 10.789}, "sites": [["Ca", "4d", 0, 0.5, 0.25], ["Np", "2a", 0, 0, 0], ["F", "16m", 0.2317, 0.2317, 0.1273]], "relaxed_in": "r²SCAN", "before_relaxation": {"source": "a calculated one, made by putting other elements into a structure from the Materials Project or the Crystallography Open Database and relaxing it with the learned potential PET-OMat", "space_group": "I4/mmm", "cell": {"a": 5.604, "c": 10.873}, "sites": [["Ca", "4d", 0, 0.5, 0.25], ["Np", "2a", 0, 0, 0], ["F", "16m", 0.2297, 0.2297, 0.1269]]}}, "notes_on_the_results": {"notes": ["The lowest orders that were compared lie within 1 meV per magnetic atom of each other, so in this method the crystal would order only below about 10 K, if at all, unless other pairs of spins couple more strongly.", "Through its 8 F, Ca shares edges with 4 Ca and 4 Np. Through its 8 F, Np shares edges with 8 Ca.", "The magnetic order is undecided, since the lowest states are too close to rank with confidence.", "The band gap is indirect, from the zone-boundary point k = (0.5, 0.5, 0) to the zone-boundary point k = (0, 0, 1). Both edges of the gap belong to the majority spin. The least direct gap within one spin lies at the zone-boundary point k = (0.5, 0, 0.5). r²SCAN puts the filled 5f levels of neptunium too high and the empty ones too low, so the real gap may be much wider than r²SCAN's, as it was by 1.5 to 2 eV in our tests of three dioxides. Here k is in the reciprocal axes of the conventional cell."]}, "run_times": {"relaxation_and_ground_state": ["r²SCAN single point, 9 runs: from 12 s (11 atoms, 75 k-points, spin-polarised, light settings) to 48 s (22 atoms, 32 k-points, spin-polarised, light settings) on 4 vCPUs (Intel Xeon), summing to 4.2 min.", "r²SCAN single point (22 atoms, 128 k-points, spin-polarised): 25 s on 16 vCPUs (Intel Xeon).", "r²SCAN relaxation (11 atoms, 75 k-points, spin-polarised, 5 steps): 80 s on 4 vCPUs (Intel Xeon).", "r²SCAN single point with band energies, 2 runs (11 atoms, 256 k-points, spin-polarised): 14 s (bands at 49 k-points) and 29 s (bands at 61 k-points) on 16 vCPUs (Intel Xeon).", "r²SCAN single point with band energies (11 atoms, 36 k-points, bands at 12 k-points, spin-polarised): 16 s on 4 vCPUs (Intel Xeon).", "r²SCAN+SOC single point with band energies (11 atoms, 36 k-points, bands at 12 k-points): 1.7 min on 4 vCPUs (Intel Xeon).", "r²SCAN+SOC single point with band energies (11 atoms, 36 k-points, with a search for the band edges over many further k-points): 50 s on 16 vCPUs (Intel Xeon).", "Together these used 62 vCPU-minutes."]}}